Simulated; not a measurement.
{"formula": "ZrMo2O8", "space_group": "C2/m", "property": "point defect", "of": {"defect": "interstitial Mo"}, "method": {"name": "r²SCAN+rVV10 supercell at one k-point, searched from several starting structures in PBEsol, relaxed in VASP, given its energies by single points in our DFT code, corrected for its size, and set against HSE06's band edges, with VASP's changes of energy in a larger supercell of 132 atoms", "program": "VASP 6.6.1 for the supercells' structures, with our DFT code for their energies, our DFT code for the band edges and the permittivity, and pydefect 0.10.1 for the correction", "known_error": "This sort of defect wasn't checked systematically, but donors' levels deeper than 0.1 eV were 0.4 eV from measured ones on average, and anion vacancies' 0.6 eV; formation energies were 0.5 eV off for Schottky and Frenkel pairs, nearly all in halides, and a like calculation of neutral oxygen vacancies was 0.8 eV off; those tests had no larger supercell. All those tests but the oxygen vacancies' had VASP's energies for the supercells, and not our DFT code's. The cells weren't relaxed again in our DFT code, which would usually change the energies only slightly. A capture's relaxation and emission peak are more sensitive to that."}, "notes": ["Charges from +6 to 0 were calculated, in a supercell of 66 atoms whose images lie 9.7 Å apart. There, at one mean-value k-point, away from Γ, VASP relaxed 59 defect structures with PBEsol, and then, with r²SCAN+rVV10, the best at each charge that the defect held. A relaxation stops, often at its first step in the second functional, once it is predicted to gain under 4 meV more in the first or 8 meV in the second, and that gain is counted. One that runs out of steps may have up to 50 meV left. The size correction (after Kumagai and Oba) uses a static permittivity of 10 to 24 by axis.", "The remaining notes are on the crystal's structure and ground state.", "In a wide-gap oxide of Ti, V, Nb, Ta, Mo or W, the gap in r²SCAN+rVV10 is typically 0 to 15% below the measured edge of absorption, by our tests."], "caution": "Some of these results are doubtful; see the notes after them.", "values": {"host_band_gap_eV": 4.29, "stable_charges": [6, 5, 4, 3, 2, 1, 0], "further_charges_may_be_stable": true, "transition_levels": [{"charges": "+6/+5", "above_valence_band_eV": 1.45, "below_conduction_band_eV": 2.84}, {"charges": "+5/+4", "above_valence_band_eV": 2.04, "below_conduction_band_eV": 2.25}, {"charges": "+4/+3", "above_valence_band_eV": 2.66, "below_conduction_band_eV": 1.63}, {"charges": "+3/+2", "above_valence_band_eV": 2.92, "below_conduction_band_eV": 1.37}, {"charges": "+2/+1", "above_valence_band_eV": 3.0, "below_conduction_band_eV": 1.29}, {"charges": "+1/0", "above_valence_band_eV": 4.04, "below_conduction_band_eV": 0.25}], "formation_energy_with_fermi_level_at_valence_band_top_eV": {"+6": -10.97, "+5": -9.52, "+4": -7.49, "+3": -4.83, "+2": null, "+1": null, "0": 5.13}, "formation_energy_with_fermi_level_in_mid_gap_eV": null, "growth_for_these_energies": {"favours_the_defect": "most", "chemical_potentials_from_elements_at_0_K_eV": {"Mo": null}, "in_equilibrium_with": null}, "opposite_growth": {"chemical_potentials_from_elements_at_0_K_eV": {"Mo": -5.08}, "in_equilibrium_with": ["the phases into which the crystal would decompose, in its place", "O₂ gas at 1000 K and 1 bar", "solid ZrO₂ from the Materials Project"], "adds_to_formation_energy_eV": null}, "unpaired_electrons": {"+6": 0, "+5": 1, "+4": 0, "+3": 1, "+2": 0, "+1": 1, "0": 0}, "capture_of_a_carrier": {"charge_before": 5, "captures": "electron", "zero_phonon_line_eV": 2.25, "relaxation_energy_eV": 1.5, "mean_phonon_energy_meV": 31, "huang_rhys_factor": 47.7, "classical_barrier_to_nonradiative_capture_eV": 0.09, "emission_peak_if_radiative_eV": 0.75, "emission_width_at_300_K_eV": 0.69}}, "structure": {"cell": {"a": 9.713, "b": 6.024, "c": 5.383, "beta": 94.35}, "sites": [["Zr", "2a", 0, 0, 0], ["Mo", "4i", 0.3452, 0, 0.3172], ["O", "4i", 0.1612, 0, 0.284], ["O", "4i", 0.3882, 0, 0.6325], ["O", "8j", 0.107, 0.2446, 0.8243]], "relaxed_in": "r²SCAN+rVV10", "starting_structure": "a calculated one from the Materials Project"}, "ground_state": {"method": "r²SCAN+rVV10", "program": "our DFT code", "energy_above_hull_meV_per_atom": 26, "magnetic_order": "none"}, "notes_on_the_results": {"notes": ["Aligned by the mean electrostatic potential, HSE06's valence-band top lies 0.64 eV below r²SCAN+rVV10's, and its conduction-band bottom 0.34 eV above r²SCAN+rVV10's, whose gap is 3.30 eV with the supercell's settings. Unless it is said below, a deep level stays put while those edges move, so its depth changes by that edge's shift.", "The formation energies and levels are from single points in our DFT code with r²SCAN+rVV10, at the same k-point, on the structures that VASP relaxed: the perfect cell's and the defect's at charges of +6, +5, +4, +3, +2, +1 and 0. The elements' energies are our DFT code's too, as the chemical potentials are. The structures, the spins, the orbitals that decide which states count, the changes in the larger supercell and the relaxation that follows a capture are VASP's. So are r²SCAN's own gap and band edges above, and the energy by which the perfect crystal traps a carrier, which therefore compares only roughly with the energies here.", "With r²SCAN+rVV10, VASP also relaxed the states that are stable or nearly so in a larger supercell, of 132 atoms whose images lie 12.3 Å apart, and corrected them likewise. That changed their energies by +0.55 eV at +6, +0.30 eV at +5, +0.48 eV at +4, +0.31 eV at +3, +0.11 eV at +2, +0.05 eV at +1 and +0.01 eV at 0. The results include those changes, while the structures, the relaxation that follows a capture and any other state's energy are the first cell's. Counting from the valence-band top, the first cell alone gave (+6/+5) at 1.70 eV; (+5/+4) at 1.86 eV; (+4/+3) at 2.83 eV; (+3/+1) at 3.09 eV; (+1/0) at 4.07 eV. A still larger cell might move (+6/+5), (+5/+4), (+4/+3) and the formation energy by up to as much again, either way.", "At a charge of +4, it has 5 O at 1.76 to 2.01 Å, and 2 O atoms have moved 0.6 to 0.8 Å towards it. At a charge of +3, with one unpaired electron and 73% of the atoms' spin on two Mo, it has 5 O at 1.80 to 2.01 Å, and one O atom has moved 0.8 Å towards it. At a charge of +5, with one unpaired electron and 83% of the atoms' spin on one Mo, it has 5 O at 1.84 to 2.03 Å. At a charge of +2, it has 6 O at 1.98 to 2.14 Å. At a charge of +6, it has 6 O at 1.80 to 2.18 Å, and 7 O atoms have moved 0.6 to 0.7 Å off their sites.", "These energies put the crystal 20 meV per atom above its competing phases of other formulas, which is within the functional's error, so it is taken as level with them, which narrows the chemical potentials' range or fixes them.", "At a charge of +5 the defect can capture an electron from the conduction-band bottom, which frees 2.25 eV. The atoms then move, by 8.9 amu^½ Å in mass-weighted distance, and give 1.50 eV to phonons, so the emission peaks at 0.75 eV. Of that relaxation, 0.21 eV is the correction for the cell's size, mostly for the ions' polarisation beyond it. The motion and its forces are only those within the cell. By the forces that set off that motion, the phonons' mean energy is 31 meV, and so the Huang–Rhys factor is 48. That makes the band 0.51 eV wide at half its height in the cold, and 0.69 eV at 300 K. The two states' parabolas cross 0.09 eV up, which is the classical barrier to capture without light. Any error in HSE06's gap passes into these energies. Stiff modes rule the phonons' mean energy, so the Huang–Rhys factor is a lower bound. The electron is taken from its band's edge, though by this method it first traps itself in this crystal, by 0.34 eV, which would lower the zero-phonon line by as much. In our tests in GaN, this method's emission peaks were 0.15 to 0.9 eV too low.", "At a charge of +6 at least one starting structure didn't settle, or rearranged the whole cell, and is left out. Where Mo has a partly filled d or f shell, its levels are less sure, since r²SCAN misplaces such a shell. No run was made at a negative charge, since the search stops where PBEsol shows no level of the defect's own for more electrons, so such a state isn't ruled out. At a charge of +6 the correction for the cell's size is 4.7 eV. It takes the charge as a point, and hasn't been tested here at so high a charge, so what rests on that state is less sure than usual.", "O₂ is taken as no richer than at 1000 K and 1 bar, and all else is at 0 K. With the Fermi level near enough to the valence-band top its energy is below zero, so it would form until it had pushed the Fermi level back.", "The size correction reaches 4.7 eV in the first supercell, so the energy at a charge of +6, +5, +4 and +3 is less sure. The charge +2 is stable by only 0.04 eV, which is within this method's error, so it may not be stable at all. Its structure at a charge of +1 and 0 isn't described here, and may differ by bonds that are broken or made. Each charge's spin was chosen in PBEsol, at a k-point that splits degenerate levels, so a higher one may be the true one. Only its likeliest places were calculated, so a lower one may have been missed. Only the nearest neighbours are listed, so longer bonds may be left out. In such a compound of Mo, HSE06's gap may be too wide as well as too narrow, and the levels' depths err with it. The edges' error also passes into the formation energies of charged states, and of those with a shallow or localised carrier.", "A further or more stable competing phase may rule out the chemical potentials that this study found for its formation energies, so those potentials aren't given. That would shift all its formation energies alike, by up to some tenths of an eV, so some of them aren't given. The transition levels don't depend on the chemical potentials. What the opposite growth adds to the formation energy is in doubt, and isn't given.", "The remaining notes are on the crystal's structure and ground state.", "The crystal's relaxation moved far from the starting structure.", "The crystal lies 26 meV per atom above another structure of this formula, a measured one (COD 1540280) in space group C2/c."]}, "run_times": {"this_property": ["Our DFT code, r²SCAN single point, 2 runs (11 atoms): 8 s (72 k-points) and 14 s (240 k-points) on 4 vCPUs (AMD EPYC).", "Our DFT code, r²SCAN single point with band energies (11 atoms, 72 k-points, bands at 123 k-points): 7 s on 16 vCPUs (AMD EPYC).", "Our DFT code, r²SCAN single point with band energies, 2 runs (11 atoms): 8 s (135 k-points, bands at 4 k-points) and 9 s (72 k-points, bands at 19 k-points) on 4 vCPUs (AMD EPYC).", "Our DFT code, HSE06 single point with band energies (11 atoms, 36 k-points, bands at 5 k-points): 49 s on 16 vCPUs (AMD EPYC).", "Our DFT code, r²SCAN DFPT Γ-point phonons, permittivity and Born charges with their ground state (11 atoms, 72 k-points, further k-points of its own for the field's response): 19 s on 16 vCPUs (AMD EPYC).", "pydefect, finite-size charge corrections, 61 runs: 2 to 3 s each on 4 vCPUs, summing to 2.4 min.", "Our DFT code, r²SCAN+rVV10 single point, 8 runs (1 k-point): from 17 s (67 atoms, charged cell) to 78 s (67 atoms, spin-polarised, charged cell) on 4 vCPUs (Intel Xeon), summing to 5.8 min.", "Our DFT code, r²SCAN+rVV10 single point with band energies (11 atoms, 135 k-points, bands at 4 k-points): 9 s on 4 vCPUs (Intel Xeon).", "Its runs, timed or not, include those on the perfect crystal, and any on an element, but not those behind its hull of competing phases."]}}